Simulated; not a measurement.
{"formula": "Sc2ZrCu4Ge4", "space_group": "Immm", "property": "Bader charges", "method": {"name": "r²SCAN, with Bader's analysis of the density", "program": "our DFT code", "known_error": "In our tests on over 100 crystals, our DFT code's and VASP's mean charges of an element differed by 0.01 e in the median, and by about 0.3 e at most, in perchlorates, where our DFT code's match a calculation with all the electrons."}, "notes": ["Sites are numbered by element in the order of the structure's list, and are given only where an element's atoms differ by 0.05 e or more.", "A Bader charge is not an oxidation state: in a salt it's usually smaller, and in an alloy it also counts how the atoms share the space.", "Our own script averages the atoms' charges, and gives any maximum of the density on a bond between two like atoms of a non-metal or metalloid to those atoms.", "Electrons between the atoms, as in an electride, count as an atom's unless the density has a maximum there."], "values": {"mean_charges_e": {"Sc": 1.56, "Zr": 1.55, "Cu": -0.25, "Ge": -0.91}, "charges_of_unlike_sites_e": {"Ge1": -1.14, "Ge2": -0.69}, "mean_basin_volumes_Å3": {"Sc": 11.1, "Zr": 15.4, "Cu": 13.7, "Ge": 20.0}}, "structure": {"cell": {"a": 4.006, "b": 6.515, "c": 13.215}, "sites": [["Sc", "4i", 0, 0, 0.3737], ["Zr", "2b", 0, 0.5, 0.5], ["Cu", "8l", 0, 0.1922, 0.1718], ["Ge", "4g", 0, 0.3052, 0], ["Ge", "4j", 0.5, 0, 0.2177]], "relaxed_in": "r²SCAN", "starting_structure": "a calculated one from the Open Quantum Materials Database"}, "ground_state": {"method": "r²SCAN", "program": "our DFT code", "energy_above_hull_meV_per_atom": 0, "magnetic_order": "none"}, "run_times": {"this_property": ["Our DFT code, r²SCAN single point with Bader charges (11 atoms, 480 k-points): 48 s on 4 vCPUs (AMD EPYC)."]}}